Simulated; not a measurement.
{"fragment": "tmm", "formula": "C4H6", "abbreviations": {"tmm": "trimethylenemethane, C4H6"}, "face": "Ru(10-15)", "about": "Part of a network of reactions for the thermal atomic layer deposition of Ru on itself. The slab was cut from the crystal at rev-vdW-DF2's lattice (a = 2.711, c = 4.276 Å), and is 7.2 Å thick, with its lowest 50% of atoms held. It has narrow (0001) terraces, between steps of both close-packed sorts. In rev-vdW-DF2's tests of this slab with Cl, CO and an adatom, a finer k-mesh than the energies' moved an energy of adsorption by up to 0.01 eV (0.6%), a wider cell (where the site was the same) by 0.01 eV (0.6%), and more held layers by 0.13 eV (7.0%), where the percentages are of those energies' mean size.", "method": "Plane-wave PAW DFT. rev-vdW-DF2 made the structures and vibrations, from starts that learned potentials proposed, and r²SCAN+rVV10, optB88-vdW and RPBE are single points on those structures. optB88-vdW is close kin to rev-vdW-DF2, so their agreement shows little, and RPBE has no dispersion, so it binds large fragments too weakly. A star marks what is adsorbed. Each fragment is alone in its cell on a clean face, where a film that grows is crowded and rough. Energies are electronic, with no zero-point energy unless they say so. The slab is Ru80, with its lowest 40 atoms held, in a cell of 1.35 nm² by 22.5 Å, with a dipole correction. Its k-mesh is 2×2 shifted for structures and 3×3 for energies, which are extrapolated from a Gaussian smearing of 0.2 eV. Each energy had a search for lower electronic states. rev-vdW-DF2's also tested for a magnet, and the other methods have spin only where it found one. Free molecules and solids were relaxed in rev-vdW-DF2 too, in cells and meshes of their own, and each method has one cutoff for them and the slab. Atoms count as bonded within 1.22 times the sum of their covalent radii plus 0.1 Å, and hollows of different stacking aren't told apart. Wavenumbers are with the slab held still, so by the reduced mass the stretch of a bond to one of its atoms is too low, by up to about half where that atom is much the lighter.", "search": "The learned potential PET-MAD relaxed 112 starts, which were made by docking it at random sites. It then tried 64 changes to the lowest. Another learned potential relaxed 144 more starts. DFT relaxed 5 of the proposed structures.", "known_errors": ["Against 9 binding energies of H, O and small molecules on Ru, Rh and Ir, derived from measurements, the mean absolute error was 0.33 eV (29% of the mean size) in rev-vdW-DF2, 0.49 (43%) in r²SCAN+rVV10, 0.33 (29%) in optB88-vdW and 0.29 (25%) in RPBE. In rev-vdW-DF2, all of them were too strong. RPBE's error is mostly that of NH₃ and two alkanes, which it binds too weakly or not at all. In rev-vdW-DF2, 7 differences between them of over 0.2 eV (0.61 on average) were 25% off, and 100% had the right sign. So rev-vdW-DF2 missed our pass mark (0.2 eV and 25%, with differences under 50% off and 85% right in sign). Trends between faces are barely tested. No measured case had a halogen, a precursor or a large ligand, or was on Mo or a compound.", "A random 75 early fragments were searched again, about three times as hard and from another seed. In rev-vdW-DF2 that found a state over 0.1 eV lower (3% of a mean formation energy) in 6 of them, by at most 0.8 eV. The larger ones among them had had about 50 to 65 starts on PET-MAD, where later ones have 112."], "first_starts_that_became_something_else_on_PET-MAD": {"cyclo[C(CH2)CH2CH2]*": 7}, "formation_energy_eV": {"reaction": "4 CH4(g) → tmm* + 5 H2(g)", "rev-vdW-DF2": 1.9, "r²SCAN+rVV10": 2.1, "optB88-vdW": 1.92, "RPBE": 3.45, "range": "1.55 eV, 66% of their mean size (0.20 eV without RPBE)", "signs": "agree"}, "in_rev-vdW-DF2": {"bonded": "C to 1 Ru (×3)", "bonds_to_the_slab_Å": {"C1–Ru(s)": [2.13], "C5–Ru(s)": [2.18], "C8–Ru(s)": [2.13]}, "own_bonds_Å": {"C1–C4": 1.45, "C4–C5": 1.45, "C4–C8": 1.45}, "bader_charge_e": -0.42, "bader_charges_e": {"C1": -0.18, "C4": -0.05, "C5": -0.16, "C8": -0.18}, "work_function_eV": {"clean": 4.87, "with_it": 4.56}, "d_band_centre_of_the_bonded_atoms_when_clean_eV": -1.42, "largest_move_of_a_slab_atom_Å": 0.07, "wavenumbers_cm-1": "112 116 117 345 389 404 429 432 606 631 679 706 844 867 877 954 977 1004 1008 1292 1299 1410 1414 1428 2963 2967 2980 3041 3043 3053", "poses_and_their_eV_above_it_on_the_structures_mesh": [["C to 1 Ru (×3)", 0.0], ["C to 1 Ru (×4)", 0.1], ["C to 1 Ru (×3); C to 2 Ru; H to 1 Ru", 0.19], ["C to 2 Ru (×2); C to 1 Ru (×2)", 0.21], ["C to 2 Ru (×2); C to 1 Ru (×2)", 0.51]], "structure_Å": "C1 0.00 0.00 2.04; H2 -0.93 -0.05 2.63; H3 0.73 -0.77 2.31; C4 0.55 1.33 1.83; C5 1.92 1.47 1.39; H6 2.58 0.63 1.59; H7 2.39 2.44 1.59; C8 -0.27 2.50 2.04; H9 -1.18 2.35 2.63; H10 0.28 3.41 2.31; Ru(s) -0.66 -0.21 0.03; Ru(s) 1.36 1.41 -0.72; Ru(s) -0.96 2.56 0.02"}, "run_times": ["a search for a fragment's poses with the learned potential PET-MAD (90 atoms): 838 s on 16 vCPUs (Intel Xeon).", "relaxations with a learned potential, and not DFT (90 atoms): 25 s on one shared H100.", "rev-vdW-DF2 relaxation of a slab, 6 runs (80 to 90 atoms): 45 to 587 s each on 16 vCPUs (AMD EPYC, Intel Xeon).", "rev-vdW-DF2 single point on a slab, with a search for lower electronic states, 3 runs (80 to 90 atoms): 29 to 918 s each on 16 vCPUs (AMD EPYC, Intel Xeon).", "r²SCAN+rVV10 single point on a slab, with a search for lower electronic states, 2 runs (80 to 90 atoms): 156 to 403 s each on 16 vCPUs (AMD EPYC).", "optB88-vdW single point on a slab, with a search for lower electronic states, 2 runs (80 to 90 atoms): 54 to 63 s each on 16 vCPUs (AMD EPYC).", "RPBE single point on a slab, with a search for lower electronic states, 2 runs (80 to 90 atoms): 37 to 117 s each on 16 vCPUs (AMD EPYC, Intel Xeon).", "rev-vdW-DF2 force constants of an adsorbate by finite differences in the DFT code, 2 runs (90 atoms): 579 to 634 s each on 16 vCPUs (AMD EPYC)."]}